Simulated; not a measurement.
{"formula": "LuCo2CmO6", "space_group": "Pmc2_1", "property": "electric field gradients and quadrupole couplings", "method": {"name": "r²SCAN+U (U = 2.3 eV on Co)", "program": "dft", "known_error": "In our tests on 74 crystals, none a known magnet or with a U, 83 quadrupole couplings lay typically 10% from the measured ones, but small ones can be far off, and in four salts with nearly degenerate d orbitals Fe's Mössbauer splittings were mostly 1.6 to 3 times too large."}, "notes": ["The gradients are for atoms at rest. Vzz is the tensor's principal value of largest size. A coupling is the size of eQVzz/h, for the isotope's tabulated quadrupole moment Q (Stone, IAEA, INDC(NDS)-0833, 2021). A site's number counts its element's sites in the structure's order.", "Spin–orbit coupling is left out, which can move the gradients at and beside Lu and Cm. In our tests it moved some heavy elements' by next to nothing, and Bi's in Bi₂Se₃ by over half.", "The remaining notes are on the crystal's structure and ground state.", "Nearly all the compounds of Cm from which the hull is built are copies of like elements' compounds, so a missing competing phase is likelier than usual.", "In our tests on oxides, the gap in r²SCAN with a U missed measured ones by 0.5 eV on average, and was about as often too wide as too narrow.", "With spin–orbit coupling a gap in r²SCAN+U is usually too narrow, so it needn't be nearer the real one than the gap without.", "r²SCAN+U can choose the wrong magnetic order, or give one to a crystal that really has none."], "caution": "Some of these results are doubtful; see the notes after them.", "values": {"sites": {"Lu": {"Vzz_1e21_V_per_m2": -14.6, "asymmetry": 0.13, "isotope": "175Lu", "quadrupole_coupling_size_MHz": 1229, "highest_NQR_line_MHz": 263}, "Co": {"Vzz_1e21_V_per_m2": -1.65, "asymmetry": 0.85, "isotope": "59Co", "quadrupole_coupling_size_MHz": 16.7, "highest_NQR_line_MHz": 3.31}, "Cm": {"Vzz_1e21_V_per_m2": null}, "O1": {"Vzz_1e21_V_per_m2": 9.31, "asymmetry": 0.42, "isotope": "17O", "quadrupole_coupling_size_MHz": 5.76, "highest_NQR_line_MHz": 1.67}, "O2": {"Vzz_1e21_V_per_m2": 9.39, "asymmetry": 0.16, "isotope": "17O", "quadrupole_coupling_size_MHz": 5.81, "highest_NQR_line_MHz": 1.74}, "O3": {"Vzz_1e21_V_per_m2": 9.07, "asymmetry": 0.08, "isotope": "17O", "quadrupole_coupling_size_MHz": 5.62, "highest_NQR_line_MHz": 1.68}, "O4": {"Vzz_1e21_V_per_m2": 9.23, "asymmetry": 0.13, "isotope": "17O", "quadrupole_coupling_size_MHz": 5.72, "highest_NQR_line_MHz": 1.71}}}, "structure": {"cell": {"a": 7.456, "b": 5.186, "c": 5.421}, "sites": [["Lu", "2a", 0, 0.2312, 0], ["Co", "4c", 0.2429, 0.2528, 0.4307], ["Cm", "2b", 0.5, 0.2642, 0.8712], ["O", "2a", 0, 0.3563, 0.3969], ["O", "2b", 0.5, 0.1706, 0.445], ["O", "4c", 0.1913, 0.0512, 0.7276], ["O", "4c", 0.2874, 0.4455, 0.1311]], "relaxed_in": "r²SCAN+U (U = 2.3 eV on Co)", "starting_structure": "a guess, made by putting other elements into another crystal's structure, with its cell estimated from like compounds, by learned potentials and a fit to DFT's volumes"}, "ground_state": {"method": "r²SCAN+U", "program": "dft", "energy_above_hull_meV_per_atom": 43, "magnetic_order": "antiferromagnetic"}, "notes_on_the_results": {"notes": ["In 10²¹ V/m², Vzz comes out as −29.3 (asymmetry 0.44) at Cm. That isn't given as a value, since the f shell may be partly filled, and this calculation can't be relied on for which of its orbitals are filled.", "By Löwdin's projections, Co's d orbitals hold 7.21 electrons, and dxy + dx²−y² − (dxz + dyz)/2 − dz² is −0.05, with z along the axis of Vzz. These counts move charge from anions to cations, so they compare only between sites with like neighbours, and to about 0.03 electron. A positive imbalance makes Vzz more positive, but uneven p orbitals, which aren't counted, often outweigh it.", "The gradients are those of the magnetic state, whose order, uneven filling of the orbitals or slight distortion can give a site a gradient or an asymmetry that the structure's symmetry forbids. Where it makes a site's atoms differ, the largest is given. Vzz runs from −1.65 to −1.40 at Co. An NQR line leaves out the hyperfine field of that order, which would split it.", "Where the asymmetry is near 1, Vzz's sign and axis say little."]}, "run_times": {"this_property": ["r²SCAN+U single point with electric field gradients (20 atoms, 200 k-points, spin-polarised): 96 s on 16 vCPUs (AMD EPYC).", "r²SCAN+U single point (20 atoms, 200 k-points, spin-polarised): 2.0 min on 16 vCPUs (AMD EPYC).", "Together these used 58 vCPU-minutes."]}}